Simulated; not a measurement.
{"material": "amorphous ZrO₂", "defect": "interstitial Cl", "method": "These results are calculated by density functional theory, in the hybrid HSE06 unless a key names another functional. The film is modelled by 6 periodic cells, with no surface, which were chosen from 12 for a low energy and a wide gap. First the learned potential PET-MAD-S 1.6 quenched them from the melt at about 70 K/ps, with springs to keep hot anions from pairing. r²SCAN then aged each by keeping whichever of over 100 local disturbances lowered it, and r²SCAN+rVV10 relaxed it to zero stress. Plain r²SCAN then relaxed its atoms once more. Each site is a random hollow of a cell. The film only relaxes about the defect, and isn't melted or annealed with it, so an impurity that was there during growth may be bonded otherwise. The search can move the defect by a bond or more, and to another place at each charge. Our plane-wave PAW DFT code relaxed each charge at fixed volume and spin, first in r²SCAN (500 eV) from distorted starts and from the neighbouring charges' structures, and then in HSE06 (450 eV) from the best of those, at Γ. Spin–orbit coupling and zero-point motion are left out. Charged cells have Kumagai and Oba's correction, and vertical levels that of Gake et al., both in our own code, with the film's dielectric constants from perturbation theory in r²SCAN, at Γ in one to three of its cells.", "known_error": "In our tests, mostly on vacancies, H and main-group guests in oxides and nitrides, a site's thermodynamic level in HSE06 moved by 0.05 eV in VASP at the same structures (root mean square), by 0.2 in a cell four times as large, and by 0.2 with 60% more starts, which moved a mean of six sites by 0.1. Most hardly moved, and a few by 1 eV or more. Those starts moved HSE06's vertical levels by 0.4 eV, and formation energies in both HSE06 and r²SCAN by 0.2, apart from two sites in Si₃N₄. Where we compared them, HSE06's gaps of such cells lay from about 1.5 eV under measured ones (SiO₂ and AlN) to about 1 over (Nb₂O₅), so whether a level near an edge is in a real film's gap isn't settled.", "check_against_measurements": "In HSE06, eleven vertical levels in amorphous oxides were 0.9 eV from measured absorption, photoemission and detrapping energies (root mean square), which misses our bar of 0.6, though an absorption also has the attraction that these leave out. The error in a change was 1.2 eV, against 2.1 for predicting none. HSE06's thermodynamic levels in two silicate glasses failed against redox potentials in melts: under 80% of pairs were in order, and changes were worse than predicting none. A melt compensates each charge and these cells don't, and the errors follow the defect's charge, by about 1 eV for each unit.", "definitions": "A level is the Fermi level at which two relaxed charges are equal in energy, whatever barrier lies between them. A vertical level keeps the atoms of its first charge, and has no attraction between electron and hole. Each method's edges are its own highest filled and lowest empty levels of the same cell with nothing added. They can be tail states, and they and the film's own traps can lie on the miscoordinated atoms that a fast quench leaves. U is the level at which a charge gains an electron less that at which it loses one. It is given only at sites where every carrier is on or beside the defect, so its mean needn't be the difference of the mean levels. A carrier counts as spread if under about half of it lies in a sphere of 15 atoms' volume. So small a cell can't hold a shallow, hydrogen-like state. A state with no unpaired electron is spin-restricted. Each method has its own state of each charge, which is the lowest that it found, except that one with a spread carrier has to be 0.7 eV lower to count, and one with a carrier trapped elsewhere 0.5 eV. Charges that weren't tried can be lower, as the film itself can trap further carriers. A bond is any contact within 0.45 Å of the covalent radii's sum that no third atom bridges at over 80°. Formation energies have the Fermi level at the method's own valence edge, and exchange atoms with Cl₂ molecules. They leave out what the glass itself gained, where undoing the defect shows a gain. An atom's spin or share is that in its Voronoi cell.", "charges_tried": ["+1", "0", "−1"], "site": "3 of 6", "place_angstrom": [7.29, 6.0, 5.76], "the_host_cells_atoms_by_number_of_bonds_in_r2scan": {"O": {"2": 2, "3": 44, "4": 26}, "Zr": {"5": 1, "6": 14, "7": 17, "8": 4}}, "structure_before_relaxing_made_from_the_r2scan_host": {"lattice_angstrom": [[10.934, -0.122, 0.162], [-0.114, 11.28, 0.072], [0.161, 0.07, 10.862]], "positions_angstrom": {"O1": [3.13, 9.31, 3.2], "O2": [2.6, 5.38, 9.8], "O3": [5.47, 4.79, 5.38], "O4": [10.8, 6.61, 10.31], "O5": [4.55, 7.03, 3.26], "O6": [2.62, 10.76, 8.12], "O7": [4.6, 0.75, 9.43], "O8": [3.43, 4.46, 2.07], "O9": [6.38, 7.21, 7.99], "O10": [10.29, 1.44, 11.53], "O11": [7.09, 6.42, 3.68], "O12": [6.81, 1.28, 4.74], "O13": [9.45, -0.11, 6.65], "O14": [0.7, 9.49, 3.93], "O15": [7.52, 9.7, 7.96], "O16": [8.4, 7.69, 9.93], "O17": [2.09, 2.19, 8.44], "O18": [2.09, 0.56, 2.9], "O19": [9.95, 2.79, 7.47], "O20": [8.09, 10.7, 4.19], "O21": [4.83, 9.09, 8.9], "O22": [7.8, 10.85, 10.19], "O23": [1.36, 7.56, 6.01], "O24": [4.35, 2.72, 0.36], "O25": [3.5, 4.63, 7.32], "O26": [9.49, 7.07, 3.08], "O27": [10.01, 9.75, 10.71], "O28": [7.24, 2.45, 10.12], "O29": [2.85, 8.97, 0.73], "O30": [9.56, 6.37, 6.43], "O31": [8.59, 5.69, 1.14], "O32": [11.3, 3.45, 9.98], "O33": [6.01, 9.33, 2.89], "O34": [0.92, 5.54, 1.14], "O35": [10.4, 11.09, 2.65], "O36": [4.42, 11.37, 4.52], "O37": [10.81, 5.21, 4.39], "O38": [1.76, 3.09, 3.58], "O39": [4.76, 0.81, 1.92], "O40": [8.69, 3.93, 5.16], "O41": [4.44, 7.04, 6.27], "O42": [0.84, 10.7, 6.16], "O43": [-0.87, 3.77, 2.12], "O44": [10.79, 1.36, 4.8], "O45": [3.03, 5.32, 4.55], "O46": [4.48, 3.01, 3.83], "O47": [6.97, 3.86, 3.37], "O48": [7.43, 1.69, 7.17], "O49": [7.08, 4.29, 7.31], "O50": [3.61, 6.7, 0.73], "O51": [1.58, 7.08, 3.39], "O52": [0.49, 8.33, 1.2], "O53": [8.52, -2.15, 1.88], "O54": [2.6, 1.38, 5.91], "O55": [9.32, 8.7, 5.12], "O56": [7.27, 0.68, 1.59], "O57": [3.28, 9.25, 5.98], "O58": [-0.09, 0.63, 8.6], "O59": [2.0, -0.06, 10.96], "O60": [5.85, 5.12, 1.22], "O61": [8.75, 4.98, 9.45], "O62": [4.89, 2.57, 6.55], "O63": [2.16, 8.43, 9.18], "O64": [5.61, 5.13, 9.49], "O65": [1.75, 2.48, 11.95], "O66": [5.15, 10.12, 0.27], "O67": [11.18, 5.35, 8.0], "O68": [6.61, 9.12, 5.47], "O69": [5.36, 10.92, 7.0], "O70": [6.27, 7.72, 11.27], "O71": [10.48, 8.63, 8.12], "O72": [1.26, 3.57, 6.27], "Zr73": [6.75, 3.14, 5.47], "Zr74": [9.7, 6.71, 8.46], "Zr75": [10.09, 10.6, 4.74], "Zr76": [8.11, 3.04, 8.47], "Zr77": [9.52, 7.8, 0.93], "Zr78": [0.22, 1.96, 2.57], "Zr79": [1.01, 1.56, 10.16], "Zr80": [1.61, 5.07, 3.0], "Zr81": [6.15, 0.06, 3.25], "Zr82": [8.96, -0.27, 1.03], "Zr83": [0.53, 1.47, 6.7], "Zr84": [10.26, 4.59, 0.39], "Zr85": [1.49, 9.95, 1.99], "Zr86": [1.77, 4.26, 8.33], "Zr87": [3.31, 3.48, 5.48], "Zr88": [4.24, 4.82, 10.97], "Zr89": [5.41, 5.53, 7.36], "Zr90": [6.99, 5.89, -0.26], "Zr91": [7.69, 8.39, 3.82], "Zr92": [8.64, 5.02, 3.35], "Zr93": [4.13, 0.97, 7.46], "Zr94": [3.44, 10.21, 9.93], "Zr95": [5.26, 5.06, 3.3], "Zr96": [5.36, 8.72, 6.94], "Zr97": [4.59, 8.38, 1.72], "Zr98": [3.38, 2.28, 2.22], "Zr99": [1.96, 7.23, 10.82], "Zr100": [10.34, 4.45, 6.24], "Zr101": [7.32, 11.15, 6.26], "Zr102": [2.62, 10.86, 4.73], "Zr103": [10.79, 7.36, 4.73], "Zr104": [9.37, 10.25, 8.75], "Zr105": [3.12, 7.51, 4.69], "Zr106": [1.57, 9.12, 7.35], "Zr107": [6.62, 9.15, 9.83], "Zr108": [5.93, 1.19, 10.98], "Cl109": [7.29, 6.0, 5.76]}}, "gap_in_hse06_ev": 5.15, "gap_in_r2scan_ev": 3.99, "levels": [{"charges": "+1/0", "above_valence_edge_in_hse06_ev": 2.74, "below_conduction_edge_in_hse06_ev": 2.41, "above_valence_edge_in_r2scan_ev": 1.75}, {"charges": "0/−1", "above_valence_edge_in_hse06_ev": 1.61, "below_conduction_edge_in_hse06_ev": 3.53, "above_valence_edge_in_r2scan_ev": 0.8}, {"charges": "+1/−1", "above_valence_edge_in_hse06_ev": 2.18, "below_conduction_edge_in_hse06_ev": 2.97, "above_valence_edge_in_r2scan_ev": 1.28}], "vertical_levels": [{"from_charge": "0", "to_charge": "+1", "above_valence_edge_in_hse06_ev": 0.09, "below_conduction_edge_in_hse06_ev": 5.06}, {"from_charge": "0", "to_charge": "−1", "above_valence_edge_in_hse06_ev": 3.56, "below_conduction_edge_in_hse06_ev": 1.59}, {"from_charge": "−1", "to_charge": "0", "above_valence_edge_in_hse06_ev": 0.21, "below_conduction_edge_in_hse06_ev": 4.94}], "u_by_charge_in_hse06_ev": {"0": -1.13}, "states_in_hse06": [{"charge": "+1", "unpaired_electrons": 0, "carriers": "on or beside the defect", "lowest_of_the_charges_tried_at_fermi_levels": "below 2.18 eV", "formation_energy_in_hse06_ev": -1.25, "formation_energy_in_r2scan_ev": -0.66, "correction_included_in_hse06_ev": 0.24, "bonds_of_the_added_Cl": "O at 1.68, Zr at 2.55 Å", "new_bonds_between_anions": ["O9–Cl109 at 1.68 Å"], "other_minima": [{"uncorrected_energy_over_this_in_hse06_ev": 0.77, "unpaired_electrons": 0}], "unpaired_electrons_tried_in_either_method": [0, 2], "starts": {"HSE06": 2, "r²SCAN": 22}, "largest_force_ev_per_angstrom": 0.031, "relaxed_positions_of_atoms_that_moved_over_0.15_angstrom": {"O9": [6.38, 7.38, 7.93], "O30": [9.76, 6.41, 6.38], "O49": [6.91, 4.23, 7.38], "O64": [5.61, 5.33, 9.47], "Zr89": [5.25, 5.5, 7.32], "Zr96": [5.14, 8.96, 6.86], "Cl109": [7.77, 7.02, 7.05]}}, {"charge": "0", "unpaired_electrons": 1, "carriers": "on or beside the defect", "formation_energy_in_hse06_ev": 1.49, "formation_energy_in_r2scan_ev": 1.09, "bonds_of_the_added_Cl": "Zr at 2.71, Zr at 2.73 Å", "atoms_with_most_spin": [{"atom": "O9", "spin": 0.57, "from_the_added_atom_angstrom": 2.2, "bonds": "Zr at 2.22, Zr at 2.23, Zr at 2.37, Zr at 2.81 Å"}, {"atom": "Cl109", "spin": 0.36}], "other_minima": [{"uncorrected_energy_over_this_in_hse06_ev": 0.35, "unpaired_electrons": 1}], "unpaired_electrons_tried_in_either_method": [1], "starts": {"HSE06": 2, "r²SCAN": 19}, "largest_force_ev_per_angstrom": 0.039, "relaxed_positions_of_atoms_that_moved_over_0.15_angstrom": {"O9": [6.03, 7.35, 8.41], "O21": [4.79, 9.28, 8.85], "O30": [9.95, 6.39, 6.34], "O49": [6.93, 4.19, 7.38], "O68": [6.52, 9.3, 5.39], "Cl109": [7.59, 6.95, 6.86]}}, {"charge": "−1", "unpaired_electrons": 0, "lowest_of_the_charges_tried_at_fermi_levels": "above 2.18 eV", "formation_energy_in_hse06_ev": 3.11, "formation_energy_in_r2scan_ev": 1.89, "correction_included_in_hse06_ev": -0.1, "bonds_of_the_added_Cl": "Zr at 2.62, Zr at 2.69, Zr at 2.79 Å", "unpaired_electrons_tried_in_either_method": [0], "starts": {"HSE06": 1, "r²SCAN": 12}, "largest_force_ev_per_angstrom": 0.023, "relaxed_positions_of_atoms_that_moved_over_0.15_angstrom": {"O9": [6.19, 7.14, 8.73], "O11": [7.06, 6.43, 3.44], "O21": [4.79, 9.23, 8.79], "O28": [7.26, 2.32, 10.04], "O30": [9.87, 6.39, 6.39], "O41": [4.42, 7.14, 6.43], "O64": [5.59, 4.88, 9.47], "O68": [6.38, 9.53, 5.25], "Zr90": [6.9, 5.97, -0.42], "Cl109": [7.3, 7.08, 6.28]}}]}